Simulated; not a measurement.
{"formula": "La3PdPt2Sn3", "space_group": "P-62m", "property": "relaxed structure and formation energy", "method": {"name": "r²SCAN", "program": "our DFT code", "known_error": "On alloys and other crystals with few anions or none in our tests, it missed measured formation enthalpies by 0.05 eV per atom and volumes by 1.5% on average. Its competing phases and elements may have used any of our builds. Put on one zero, their energies agreed within 0.13 meV per atom in nine of ten, but about one magnetic run in fifty ended in another state."}, "notes": ["A learned potential took the relaxation's first steps, and DFT finished it. No distortion of lower symmetry was looked for, except any that an order of spins or orbitals brings, so the crystal may be unstable against one.", "The values with spin–orbit coupling rest on a further run, with no atom moved. All the others leave it out. In our tests on six compounds, our DFT code and VASP differed by 0.01 eV per atom on average in the coupling's effect on the formation energy.", "The hull is built from a list of measured and predicted phases of these elements, in the same method. Most of those were relaxed by a learned potential and then loosely by DFT, which in a few left the potential's cell as it was.", "In our tests the cohesive energies of 22 transition metals missed by 0.4 eV per atom on average, and a compound carries its elements' errors in proportion.", "The states at the Fermi level are averaged over about 0.1 eV.", "The formation energy is relative to double hcp La, fcc Pd (ferromagnetic in r²SCAN, unlike the real metal; the moments lower that metal by about 10 meV per Pd atom), fcc Pt and grey Sn.", "Our list of phases has no other structure of this formula, so none was compared.", "r²SCAN puts grey tin, the reference for Sn, about 0.1 eV per atom too far below white tin, the metal (against the real difference in Mehl et al., arXiv:2010.07168). So a metal's formation energy can be about 0.1 eV too high for each Sn atom, as our fit to measured intermetallics also finds, with a wide scatter. That changes its energy above the hull only where elemental Sn is a competing phase."], "values": {"formation_energy_eV_per_atom": -1.11, "energy_above_hull_meV_per_atom": 0, "cohesive_energy_eV_per_atom": 5.22, "band_gap_eV": 0.0, "states_at_fermi_level_per_eV_per_atom": 0.34, "unenhanced_sommerfeld_coefficient_mJ_per_K2_per_mol_of_atoms": 0.8, "density_g_per_cm3": 9.77, "volume_Å3_per_atom": 23.98, "magnetic_order": "none", "formation_energy_with_spin_orbit_eV_per_atom": -1.095, "band_gap_with_spin_orbit_eV": 0.0, "states_at_fermi_level_with_spin_orbit_per_eV_per_atom": 0.34, "dimensions_of_bonding": 3, "is_polar": false, "nearest_neighbours_Å": {"Pd–Sn": 2.83, "Pt–Sn": 2.96, "La–Pt": 3.13}, "neighbours": {"La": "4 Pt at 3.13 Å, 1 Pd at 3.20 Å, 6 Sn (2 at 3.34 and 4 at 3.49 Å) and 4 La at 4.01 Å", "Pd": "6 Sn at 2.83 Å and 3 La at 3.20 Å", "Pt": "3 Sn at 2.96 Å and 6 La at 3.13 Å", "Sn": "2 Pd at 2.83 Å, 2 Pt at 2.96 Å, 2 Sn at 3.29 Å and 6 La (2 at 3.34 and 4 at 3.49 Å)"}, "lowest_mixture_of_other_formulas": [{"formula": "LaPtSn", "space_group": "P-62m", "share_of_atoms": 0.667, "formation_energy_eV_per_atom": -1.159, "structure_is_from": "the Materials Project"}, {"formula": "LaPdSn", "space_group": "P-62m", "share_of_atoms": 0.333, "formation_energy_eV_per_atom": -0.985, "structure_is_from": "the Materials Project"}], "energy_above_that_mixture_meV_per_atom": -9}, "structure": {"cell": {"a": 7.698, "c": 4.204}, "sites": [["La", "3f", 0.4162, 0, 0], ["Pd", "1a", 0, 0, 0], ["Pt", "2d", "1/3", "2/3", 0.5], ["Sn", "3g", 0.7534, 0, 0.5]], "relaxed_in": "r²SCAN", "before_relaxation": {"source": "a calculated one from the Open Quantum Materials Database", "space_group": "P-62m", "cell": {"a": 7.718, "c": 4.22}, "sites": [["La", "3f", 0.4146, 0, 0], ["Pd", "1a", 0, 0, 0], ["Pt", "2d", "1/3", "2/3", 0.5], ["Sn", "3g", 0.752, 0, 0.5]]}}, "notes_on_the_results": {"notes": ["The relaxed crystal is itself among the listed phases, one from OQMD.", "No lower state came from starting with parallel spins."]}, "run_times": {"relaxation_and_ground_state": ["The learned potential PET-MAD, first guess at the structure, which DFT may not use (9 atoms): 13 s on 4 vCPUs (AMD EPYC).", "Our DFT code, r²SCAN single point, 5 runs (9 atoms): from 11 s (225 k-points, light settings) to 28 s (588 k-points) on 4 vCPUs (AMD EPYC), summing to 1.7 min.", "Our DFT code, r²SCAN relaxation (9 atoms, 225 k-points, 5 steps): 30 s on 4 vCPUs (AMD EPYC).", "Our DFT code, r²SCAN single point with band energies (9 atoms, 250 k-points, bands at 120 k-points): 28 s on 16 vCPUs (AMD EPYC).", "Our DFT code, r²SCAN single point with density of states (9 atoms, 112 k-points, 896-point k-mesh for the density of states): 23 s on 4 vCPUs (AMD EPYC).", "Our DFT code, r²SCAN+SOC single point with density of states (9 atoms, 112 k-points, 896-point k-mesh for the density of states): 31 s on 16 vCPUs (AMD EPYC).", "Together these used 27 vCPU-minutes."]}}